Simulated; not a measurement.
{"material": "amorphous Ti₅₅Ge₄₅ oxide", "family": "optical oxide films and glasses", "design": {"base": "Ge", "second": "Ti", "second_percent": 55, "third": null, "third_percent": 0, "fourth": null, "fourth_percent": 0}, "nominal_atomic_percent": {"Ge": 15.0, "O": 66.67, "Ti": 18.33}, "method": "One cell of this glass, which learned potentials quenched from the melt and DFT then relaxed. One cell's values scatter about the glass's. Springs kept the hot anions from pairing. So fast a quench leaves more disorder than a real glass has, and the composition may really crystallise or unmix. VASP then calculated the cells in r²SCAN+rVV10 at one k-point, without spin. A cell counts as relaxed if no force is over 0.15 eV/Å. A learned potential proposes how the ions follow a strain or a field, and directions in which it slides are pinned. That can leave one cell's modulus a fifth too high. The moduli are Voigt's averages, an upper bound. Neighbours are counted within 1.32 times the cation's usual distance to its three nearest anions, and their means are over the cations. The mean bond length averages each kind of bond's median. The formation energy is from the elements' crystals and molecules, whose runs had their own cutoff and k-meshes, with no correction. The electrons' responses are plain r²SCAN's. The spectrum is of independent electrons on a finer mesh, with the empty bands raised by HSE06's shift. Tauc's line is fitted where α is 30,000 to 200,000 per cm, and no gap is given where it ends well below the cells' lowest transitions. The index is at 633 nm, from ε∞ in a finite field, with that spectrum's dispersion.", "check_against_measurements": {"summary": "Against measurements on dense films and bulk glasses of oxides and oxynitrides, this method's mean error, and its root-mean-square error in a change, were: density 1% low and 5% (45 cases); Young's modulus 18% low and 21% (29 cases); index 1% high and 3% (34 cases); dielectric constant κ 3% low and 37% (76 cases); Tauc gap 13% low and 23% (31 cases, and 1 with no value). Over amorphous materials of all sorts, they were 1% high and 2% for 50 bond lengths, and 1% high and 13% for 53 coordination numbers. No formation energy or thermal conductivity was compared.", "properties": {"density": {"bar": "met", "least_change_taken_as_resolved": "12%"}, "Young's modulus": {"bar": "missed, with an error in a change of 21% (23% among films), against a bar of 11% and 64% for predicting no change", "least_change_taken_as_resolved": "26%"}, "refractive index": {"bar": "missed, with an error in a change of 4.1% among films, against a bar of 3.5% and 19% for predicting no change", "least_change_taken_as_resolved": "7%"}, "dielectric constant κ": {"bar": "missed, with an error in a change of 37% (45% among films), against a bar of 15% and 90% for predicting no change", "least_change_taken_as_resolved": "57%"}, "Tauc gap": {"bar": "missed, with an error in a change of 23%, against a bar of 9% and 39% for predicting no change", "least_change_taken_as_resolved": "26%"}, "mean bond length": {"bar": "missed, with an error in a change of 2.7% among films, against a bar of 2% and 22% for predicting no change", "least_change_taken_as_resolved": "4%"}, "mean coordination number": {"bar": "missed, with an error in a change of 13% (15% among films), against a bar of 10% and 69% for predicting no change", "least_change_taken_as_resolved": "17%"}}}, "atoms_in_the_cell": {"Ge": 15, "O": 66, "Ti": 18}, "density_g_per_cm3": 3.827, "youngs_modulus_gpa": 77.966, "mean_coordination": 4.727, "mean_bond_length_angstrom": 1.846, "formation_energy_ev_per_atom": -2.564, "bulk_modulus_gpa": 61.949, "shear_modulus_gpa": 30.214, "failures": [], "structure_from_the_learned_potential": {"cubic_cell_side_angstrom": 10.959, "positions_angstrom": {"Ge": [[4.751, 8.476, 9.055], [5.041, 3.909, 5.931], [8.049, 3.682, 5.424], [1.994, 3.898, 1.624], [6.956, 8.911, 1.487], [9.188, 9.867, 3.54], [7.278, 8.174, 7.393], [4.831, 7.048, 5.638], [5.917, 3.789, 0.561], [9.743, 2.872, 7.901], [1.703, 4.263, 4.247], [0.648, 0.447, 8.002], [0.408, 10.466, 0.041], [8.254, 0.522, 0.04], [5.266, 6.596, 1.561]], "O": [[8.132, 5.205, 4.651], [1.118, 3.096, 0.192], [5.283, 0.897, 3.052], [9.559, 3.386, 6.228], [1.922, 3.248, 5.645], [3.26, 7.572, 9.426], [7.453, 0.792, 9.474], [2.967, 9.959, 2.801], [2.894, 2.498, 9.3], [3.731, 7.497, 1.37], [4.061, 3.719, 7.337], [3.814, 0.028, 5.447], [4.999, 9.217, 10.6], [6.128, 10.184, 5.012], [1.251, 0.589, 1.241], [0.974, 8.516, 4.984], [9.963, 0.643, 0.122], [4.293, 8.232, 4.504], [1.056, 0.334, 4.802], [5.746, 1.378, 7.428], [4.385, 9.618, 7.785], [5.829, 3.199, 2.225], [7.434, 4.562, 0.257], [8.195, 0.201, 2.97], [6.187, 7.524, 8.639], [5.433, 9.458, 2.163], [3.553, 6.965, 6.868], [0.939, 7.219, 2.065], [4.495, 2.672, 4.84], [3.725, 0.366, 0.288], [1.211, 5.827, 4.767], [7.005, 9.88, 7.418], [9.706, 7.369, 4.489], [1.294, 0.38, 9.658], [6.18, 6.527, 3.066], [1.887, 1.397, 7.204], [6.672, 7.354, 0.698], [1.917, 9.183, 0.368], [2.064, 5.31, 0.546], [10.127, 4.82, 10.828], [10.022, 1.148, 7.912], [0.392, 9.842, 7.354], [0.275, 3.549, 8.52], [7.666, 2.499, 4.235], [9.408, 9.873, 5.262], [8.898, 6.151, 2.132], [7.885, 9.803, 0.374], [3.34, 2.742, 1.219], [6.68, 3.76, 6.553], [8.256, 3.236, 8.691], [7.51, 1.756, 1.034], [9.043, 7.998, 7.454], [0.798, 6.767, 9.975], [0.526, 7.33, 7.513], [10.754, 9.835, 2.732], [8.935, 6.971, 9.913], [5.6, 2.889, 10.072], [4.826, 5.166, 0.682], [6.573, 7.368, 5.958], [4.794, 5.394, 5.078], [3.117, 4.3, 3.123], [10.523, 9.214, 10.081], [2.587, 1.553, 3.401], [8.023, 8.6, 2.928], [2.118, 5.041, 8.533], [0.689, 3.789, 2.857]], "Ti": [[8.021, 6.628, 3.602], [7.035, 1.578, 2.82], [2.22, 6.805, 8.084], [1.423, 10.867, 3.009], [2.493, 1.63, 10.832], [4.711, 9.957, 4.012], [8.66, 5.805, 0.345], [5.504, 10.681, 6.754], [10.306, 7.754, 9.093], [4.216, 2.44, 3.012], [10.529, 8.724, 6.165], [2.381, 3.305, 7.794], [6.688, 2.228, 8.763], [1.945, 7.25, 0.611], [3.771, 9.653, 0.941], [0.746, 4.643, 10.097], [0.448, 7.223, 3.876], [2.465, 1.281, 5.314]]}}, "structure_relaxed_by_dft": {"cubic_cell_side_angstrom": 10.927, "positions_angstrom": {"Ge": [[4.735, 8.443, 9.033], [5.028, 3.886, 5.927], [8.039, 3.662, 5.41], [1.988, 3.885, 1.629], [6.943, 8.888, 1.46], [9.165, 9.844, 3.513], [7.253, 8.147, 7.371], [4.821, 7.016, 5.603], [5.894, 3.755, 0.558], [9.713, 2.853, 7.884], [1.695, 4.26, 4.256], [0.646, 0.424, 7.994], [0.397, 10.442, 0.075], [8.219, 0.54, 0.018], [5.253, 6.57, 1.56]], "O": [[8.127, 5.177, 4.617], [1.116, 3.084, 0.195], [5.251, 0.892, 3.043], [9.558, 3.356, 6.2], [1.906, 3.233, 5.653], [3.239, 7.549, 9.423], [7.426, 0.802, 9.411], [2.972, 9.937, 2.795], [2.88, 2.481, 9.27], [3.72, 7.476, 1.364], [4.054, 3.737, 7.342], [3.8, 0.009, 5.439], [5.013, 9.202, 10.571], [6.128, 10.158, 5.001], [1.259, 0.619, 1.254], [0.98, 8.503, 4.954], [9.932, 0.667, 0.124], [4.269, 8.196, 4.466], [1.045, 0.309, 4.798], [5.706, 1.396, 7.38], [4.353, 9.586, 7.761], [5.807, 3.2, 2.242], [7.416, 4.535, 0.266], [8.171, 0.198, 2.919], [6.16, 7.474, 8.61], [5.423, 9.429, 2.158], [3.558, 6.95, 6.854], [0.94, 7.207, 2.053], [4.468, 2.641, 4.849], [3.739, 0.385, 0.314], [1.226, 5.832, 4.781], [6.978, 9.857, 7.422], [9.688, 7.347, 4.487], [1.298, 0.369, 9.649], [6.166, 6.516, 3.071], [1.881, 1.38, 7.191], [6.666, 7.315, 0.687], [1.918, 9.173, 0.379], [2.058, 5.299, 0.546], [10.094, 4.811, 10.793], [9.985, 1.125, 7.915], [0.397, 9.779, 7.356], [0.283, 3.538, 8.488], [7.616, 2.469, 4.24], [9.375, 9.856, 5.242], [8.902, 6.149, 2.115], [7.869, 9.779, 0.342], [3.344, 2.735, 1.225], [6.673, 3.756, 6.547], [8.227, 3.247, 8.667], [7.437, 1.763, 1.007], [9.017, 7.971, 7.415], [0.802, 6.759, 9.948], [0.512, 7.281, 7.484], [10.722, 9.823, 2.68], [8.905, 6.954, 9.867], [5.555, 2.869, 10.032], [4.808, 5.142, 0.678], [6.563, 7.35, 5.921], [4.773, 5.36, 5.05], [3.108, 4.294, 3.129], [10.489, 9.19, 10.066], [2.561, 1.555, 3.404], [8.01, 8.572, 2.908], [2.118, 5.033, 8.523], [0.675, 3.788, 2.867]], "Ti": [[8.007, 6.612, 3.585], [7.001, 1.566, 2.805], [2.215, 6.791, 8.057], [1.431, 10.843, 3.006], [2.485, 1.626, 10.798], [4.709, 9.921, 4.002], [8.627, 5.793, 0.338], [5.481, 10.658, 6.74], [10.276, 7.743, 9.054], [4.201, 2.442, 3.01], [10.491, 8.693, 6.131], [2.371, 3.301, 7.766], [6.652, 2.245, 8.716], [1.947, 7.236, 0.592], [3.775, 9.636, 0.937], [0.751, 4.635, 10.068], [0.459, 7.203, 3.854], [2.456, 1.262, 5.313]]}}, "run_times": ["melt and quench on the learned potential PET-MAD-S 1.6 (with VASP's single points, to correct its pressure), 6 runs (99 to 102 atoms): 5,816 to 9,157 s each on 4 vCPUs (AMD EPYC, Intel Xeon).", "r²SCAN+rVV10 relaxation in VASP, 6 runs (99 to 102 atoms): 546 to 6,914 s each on 16 vCPUs (AMD EPYC, Intel Xeon).", "r²SCAN response to a field in VASP, 4 runs (99 to 102 atoms): 1,301 to 4,723 s each on 16 vCPUs (AMD EPYC, Intel Xeon).", "r²SCAN response to a field in VASP (again, by damped steps, as the Born charges had missed their sum rule) (99 atoms): 6,562 s on 16 vCPUs (AMD EPYC).", "r²SCAN+rVV10 force constants in VASP, 4 runs (99 to 102 atoms): 1,236 to 2,719 s each on 16 vCPUs (AMD EPYC).", "r²SCAN+rVV10 elastic constants in VASP, 5 runs (99 to 102 atoms): 1,967 to 2,762 s each on 16 vCPUs (AMD EPYC, Intel Xeon).", "HSE06 levels in VASP, 4 runs (99 to 102 atoms): 223 to 447 s each on 16 vCPUs (AMD EPYC, Intel Xeon).", "r²SCAN optical spectrum in VASP, 4 runs (99 to 102 atoms): 769 to 1,433 s each on 16 vCPUs (AMD EPYC, Intel Xeon).", "r²SCAN+rVV10 elastic constants in VASP, with no result: 2,397 s on 16 vCPUs (Intel Xeon)."]}